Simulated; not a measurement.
{"formula": "Fe5Ga", "space_group": "C2/m", "property": "magnetic moments under pressure", "method": {"name": "r²SCAN, from cells of slightly less and more volume with the shape and atoms relaxed, at 0 K", "program": "dft", "known_error": "In our tests of r²SCAN on three strongly magnetic metals, the net moment's fall with pressure was within 12% of the measured one in two of them, but three times too small in YFe₂, and in 29 crystals whose d ln m/d ln V was 1 or more, another meta-GGA found no magnetic order in half, and typically differed by a factor of two in the rest."}, "notes": ["The remaining notes are on the crystal's structure and ground state.", "r²SCAN can give a metal moments that are too large, or that the real one lacks, and can choose the wrong order."], "structure": {"cell": {"a": 8.651, "b": 4.078, "c": 5.019, "beta": 125.85}, "sites": [["Fe", "2a", 0, 0, 0], ["Fe", "4i", 0.3284, 0, 0.1534], ["Fe", "4i", 0.3388, 0, 0.6638], ["Ga", "2c", 0, 0, 0.5]], "relaxed_in": "r²SCAN", "starting_structure": "a guess, made by putting other elements into another crystal's structure, and relaxing or resizing it with learned potentials"}, "values": {"log_moment_slope_with_log_volume": 0.7, "hydrostatic_bulk_modulus_GPa": 162}, "ground_state": {"method": "r²SCAN", "program": "dft", "energy_above_hull_meV_per_atom": 0, "magnetic_order": "ferromagnetic"}, "notes_on_the_results": {"notes": ["With 2% less and more volume (steps of 0.02 in ln V), and the shape and atoms relaxed, in the same magnetic order, the pressure changes by +3.41 and −3.05 GPa, which is a bulk modulus of 162 GPa. Each 1% of volume changes a by 0.32%, b by 0.34% and c by 0.34%, and the angles too.", "The integral of the spin density's size, which is 2.38 μB per atom, changes by −1.37% when squeezed and by +1.41% when stretched, so d ln m/d ln V is 0.70. The net moment changes by −0.151 and +0.159 μB per formula unit."]}, "run_times": {"this_property": ["r²SCAN relaxation in a fixed cell, 9 runs (6 atoms, 1,152 k-points, spin-polarised): from 15 s (1 step) to 27 s (3 steps) on 16 vCPUs (AMD EPYC), summing to 3.2 min."]}}